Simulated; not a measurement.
{"formula": "C15H14FNO4", "space_group": "Pc", "property": "spin–orbit splittings at the band edges", "method": {"name": "r²SCAN with spin–orbit coupling", "program": "dft", "known_error": "In our tests on 11 semiconductors with no atom heavier than tellurium, r²SCAN's split-off energies were typically 5% under the measured ones (in Carrier and Wei, arXiv:cond-mat/0403409), while its gaps are usually too narrow, and its spin splittings have had only one test against measurement (Sakano et al., arXiv:1205.3005)."}, "notes": ["The bands, and so the gap, were made self-consistent with spin–orbit coupling, with no atom moved.", "The remaining notes are on the crystal's structure and ground state.", "In a crystal of molecules, the gap in r²SCAN+rVV10 was typically 35 to 45% narrower than by G₀W₀ in our tests."], "structure": {"cell": {"a": 13.035, "b": 5.81, "c": 8.44, "beta": 101.31}, "sites": [["C", "2a", 0, -0.0045, 0], ["C", "2a", 0.0191, 0.4192, 0.1547], ["C", "2a", 0.0852, 0.0389, 0.1234], ["C", "2a", 0.0951, 0.251, 0.201], ["C", "2a", 0.2696, 0.3583, 0.9865], ["C", "2a", 0.3791, 0.1251, 0.8657], ["C", "2a", 0.4781, 0.1224, 0.7964], ["C", "2a", 0.4954, 0.3159, 0.68], ["C", "2a", 0.5757, 0.2078, 0.9201], ["C", "2a", 0.5835, 0.418, 0.8133], ["C", "2a", 0.6743, 0.0726, 0.9179], ["C", "2a", 0.6906, 0.4055, 0.7723], ["C", "2a", 0.837, 0.1179, 0.8096], ["C", "2a", 0.9246, 0.1645, 0.9511], ["C", "2a", 0.9344, 0.3766, 0.0298], ["H", "2a", 0.0252, 0.4165, 0.7169], ["H", "2a", 0.1444, 0.0925, 0.6589], ["H", "2a", 0.1613, 0.2819, 0.2981], ["H", "2a", 0.1983, 0.2832, 0.917], ["H", "2a", 0.2602, 0.5417, 0.0044], ["H", "2a", 0.2912, 0.2689, 0.1017], ["H", "2a", 0.4289, 0.4274, 0.6389], ["H", "2a", 0.524, 0.2467, 0.5766], ["H", "2a", 0.5658, 0.231, 0.0439], ["H", "2a", 0.568, 0.4133, 0.358], ["H", "2a", 0.8298, 0.0662, 0.2838], ["H", "2a", 0.8508, 0.2056, 0.7013], ["H", "2a", 0.8751, 0.5079, -0.0054], ["H", "2a", 0.992, 0.17, 0.4397], ["O", "2a", 0.3328, 0.0458, 0.3932], ["O", "2a", 0.354, 0.3396, 0.8984], ["O", "2a", 0.6965, 0.1152, 0.4774], ["O", "2a", 0.7315, 0.4581, 0.1957], ["N", "2a", 0.7361, 0.1994, 0.8348], ["F", "2a", 0.4866, 0.0975, 0.2368]], "relaxed_in": "r²SCAN+rVV10", "starting_structure": "a measured one from the Crystallography Open Database"}, "values": {"r²SCAN_gap_without_the_coupling_eV": 4.25, "r²SCAN_gap_with_the_coupling_eV": 4.25, "valence_top_at": "Γ", "conduction_bottom_at": "Γ", "valence_spin_splitting_meV": 0, "valence_spin_splitting_coefficient_α_eV_Å": "under 0.05", "conduction_spin_splitting_meV": 0, "conduction_spin_splitting_coefficient_α_eV_Å": "under 0.05"}, "ground_state": {"method": "r²SCAN+rVV10", "program": "dft", "energy_above_hull_meV_per_atom": 246, "magnetic_order": "none"}, "notes_on_the_results": {"notes": ["Without the coupling, neither edge is a threefold level that lies clear of the other bands, so no split-off energy is given.", "Spins at the valence edge: the band's two branches lie within 1 meV of each other. Near Γ they have no splitting that is linear in k, or one with a coefficient under 0.05 eV Å.", "Spins at the conduction edge: the band's two branches lie within 1 meV of each other. Near Γ they have no splitting that is linear in k, or one with a coefficient under 0.05 eV Å.", "The remaining notes are on the crystal's structure and ground state.", "Its volume ends 9% smaller than in the measured structure from which it began. The calculation leaves out thermal and zero-point expansion."]}, "run_times": {"this_property": ["r²SCAN single point, 2 runs (70 atoms): 8 s (18 k-points) and 22 s (72 k-points) on 16 vCPUs (AMD EPYC).", "r²SCAN single point with band energies, 2 runs (70 atoms, 18 k-points): 14 s (bands at 5 k-points) and 30 s (bands at 42 k-points) on 16 vCPUs (AMD EPYC).", "r²SCAN+SOC single point with band energies (70 atoms, 18 k-points, with a search for the band edges over many further k-points): 2.8 min on 16 vCPUs (AMD EPYC).", "Together these used 65 vCPU-minutes."]}}